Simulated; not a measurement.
{"formula": "SnGeO3", "space_group": "P2_1/c", "property": "electric field gradients and quadrupole couplings", "method": {"name": "r²SCAN+rVV10", "program": "dft", "known_error": "In our tests on 74 crystals, 83 quadrupole couplings of various elements lay typically 10% from the measured ones, and within 25% four times in five, though small ones can be far off."}, "notes": ["The gradients are for atoms at rest. Vzz is the tensor's principal value of largest size. A coupling is the size of eQVzz/h, for the isotope's tabulated quadrupole moment Q (Stone, IAEA, INDC(NDS)-0833, 2021). A site's number counts its element's sites in the structure's order.", "Spin–orbit coupling is left out, which can move the gradients at and beside Sn. In our tests it moved some heavy elements' by next to nothing, and Bi's in Bi₂Se₃ by over half.", "The remaining notes are on the crystal's structure and ground state.", "The gap in r²SCAN+rVV10 is typically 20 to 30% too narrow, by our tests."], "caution": "Some of these results are doubtful; see the notes after them.", "values": {"sites": {"Sn": {"Vzz_1e21_V_per_m2": -21.2, "asymmetry": 0.52}, "Ge": {"Vzz_1e21_V_per_m2": 2.57, "asymmetry": 0.82, "isotope": "73Ge", "quadrupole_coupling_size_MHz": 12.2, "highest_NQR_line_MHz": 1.92}, "O1": {"Vzz_1e21_V_per_m2": 8.7, "asymmetry": 0.79, "Vzz_axis": "towards a neighbouring Ge", "isotope": "17O", "quadrupole_coupling_size_MHz": 5.38, "highest_NQR_line_MHz": 1.47}, "O2": {"Vzz_1e21_V_per_m2": -8.08, "asymmetry": 0.95, "Vzz_axis": "at 85° to its shortest bond (to Ge)", "isotope": "17O", "quadrupole_coupling_size_MHz": 5.0, "highest_NQR_line_MHz": 1.33}, "O3": {"Vzz_1e21_V_per_m2": 10.3, "asymmetry": 0.98, "isotope": "17O", "quadrupole_coupling_size_MHz": 6.35, "highest_NQR_line_MHz": 1.69}}}, "structure": {"cell": {"a": 6.874, "b": 9.084, "c": 5.8, "beta": 104.42}, "sites": [["Sn", "4e", 0.1307, 0.0793, 0.2857], ["Ge", "4e", 0.2852, 0.7367, 0.5172], ["O", "4e", 0.1024, 0.6236, 0.9642], ["O", "4e", 0.1573, 0.5687, 0.4745], ["O", "4e", 0.435, 0.7427, 0.8121]], "relaxed_in": "r²SCAN+rVV10", "starting_structure": "a calculated one from the Alexandria database"}, "ground_state": {"method": "r²SCAN+rVV10", "program": "dft", "energy_above_hull_meV_per_atom": 128, "magnetic_order": "none"}, "notes_on_the_results": {"notes": ["By Löwdin's projections, O1's p orbital along the axis of Vzz holds 1.54 electrons, and the two across it 1.75 each on average; O2's p orbital along the axis of Vzz holds 1.83 electrons, and the two across it 1.60 each on average; O3's p orbital along the axis of Vzz holds 1.49 electrons, and the two across it 1.76 each on average. These counts move charge from anions to cations, so they compare only between sites with like neighbours, and to about 0.03 electron. In our tests such counts followed large changes of a gradient, but not always those of about 10%.", "Where the asymmetry is near 1, Vzz's sign and axis say little.", "The remaining notes are on the crystal's structure and ground state.", "Another structure of this formula, one from OQMD in space group R-3, lies 106 meV per atom below the crystal."]}, "run_times": {"this_property": ["r²SCAN+rVV10 single point with electric field gradients (20 atoms, 120 k-points): 15 s on 16 vCPUs (AMD EPYC).", "r²SCAN+rVV10 single point (20 atoms, 120 k-points): 18 s on 16 vCPUs (AMD EPYC).", "Together these used 8.8 vCPU-minutes."]}}